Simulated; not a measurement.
{"formula": "SnF4", "space_group": "I4/mmm", "property": "relaxed structure and ground state", "method": {"name": "HSEsol", "program": "dft", "in_general": "The crystal is relaxed with density functional theory in a plane-wave PAW code, using HSEsol, a hybrid of PBEsol with a quarter of exact exchange at short range, with spin. DFT starts from a learned potential's guess (PET-MAD or PET-OMat) where that lies near the starting structure, and from the starting structure too where the guess goes far. A few collinear magnetic orders are tried wherever a moment survives, and the relaxation keeps the starting symmetry unless such an order lowers it. All this is at 0 K, for perfectly ordered crystals, without zero-point energy, spin–orbit coupling, a Hubbard U or long-range dispersion forces. Here r²SCAN relaxes each crystal first and searches its magnetic orders. HSEsol then relaxes it again on a coarser k-mesh, and its energy is corrected to the usual mesh by the change that r²SCAN shows between the two. In HSE06, where we tested it, that leaves an error of about 2 meV per atom in an insulator, and up to 20 in a metal. Where both functionals give a crystal no moments and a gap of over 0.15 eV, and r²SCAN shows that the coarser mesh displaces its structure, that is corrected in the same way.", "caveats": ["HSEsol keeps HSE06's screening length, which HSE06's authors chose partly by its agreement with 13 solids' measured band gaps, and this crystal may have been among them."]}, "values": {"volume_Å3_per_atom": 13.17, "density_g_per_cm3": 4.91, "formation_energy_eV_per_atom": -2.501, "band_gap_eV": 5.76, "least_direct_gap_eV": 6.02, "magnetic_order": "none"}, "structure": {"cell": {"a": 4.054, "c": 8.014}, "sites": [["Sn", "2a", 0, 0, 0], ["F", "4c", 0, 0.5, 0], ["F", "4e", 0, 0, 0.2333]], "relaxed_in": "HSEsol", "starting_structure": "a measured one from the Crystallography Open Database", "before_relaxation": {"space_group": "I4/mmm", "cell": {"a": 4.05, "c": 7.93}, "sites": [["Sn", "2a", 0, 0, 0], ["F", "4c", 0, 0.5, 0], ["F", "4e", 0, 0, 0.237]]}}, "measured": ["Measured at an unlisted temperature: a = 4.050 Å and c = 7.930 Å (Naturwissenschaften 49, 254, 1962; COD 1528582). The relaxed volume is 1.3% larger. In the measured cell, the relaxed fractional coordinates put every atom within 0.03 Å of its measured place."], "notes_on_the_results": {"notes": ["Relaxed SnF₄: space group I4/mmm, 5 atoms in the primitive cell, 13.17 Å³ per atom, 4.91 g/cm³", "Neighbours: Sn has 6 F (2 at 1.87 and 4 at 2.03 Å) [SnF₆ octahedron]. F1 has 2 Sn at 2.03 Å (180° apart). F2 has 1 Sn at 1.87 Å.", "The strongest bonds, judged by their lengths, form layers, and the shortest contact between those is F–F at 2.88 Å.", "Formation energy: −2.501 eV per atom, from grey Sn (space group Fd-3m) and F₂ molecules.", "Magnetism: no moments.", "r²SCAN had relaxed the crystal to 13.08 Å³ per atom.", "Band gap (HSEsol): 5.76 eV, indirect, from the zone-boundary point k = (0.5, 0.5, 0) to Γ. The least direct gap is 6.02 eV, at Γ. On this structure r²SCAN's gap is 4.42 eV, and its least direct gap is 4.68 eV. Here k is in the reciprocal axes of the conventional cell."]}, "run_times": {"this_calculation": ["r²SCAN single point, 3 runs (5 atoms): from 4 s (600 k-points) to 7 s (75 k-points) on 4 vCPUs, summing to 16 s.", "r²SCAN relaxation, 2 runs (5 atoms): 5 s (600 k-points, 2 steps) and 14 s (128 k-points, 7 steps) on 4 vCPUs.", "HSEsol relaxation (5 atoms, 75 k-points, 6 steps): 28 s on 16 vCPUs (AMD EPYC).", "r²SCAN single point with band energies, 2 runs (5 atoms, 128 k-points): 4 s (bands at 7 k-points) and 5 s (bands at 90 k-points) on 4 vCPUs (AMD EPYC).", "HSEsol single point with band energies (5 atoms, 75 k-points, bands at 1 k-point): 11 s on 16 vCPUs (AMD EPYC).", "Together these used 13 vCPU-minutes."]}}